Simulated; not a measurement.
{"formula": "KCuAuBr6", "space_group": "P1", "property": "altermagnetism and spin splitting", "method": {"name": "r²SCAN+U+rVV10 (U = 3 eV on Cu)", "program": "dft", "known_error": "Its classing of a given order agreed with a second analysis for all 137 antiferromagnets in our tests, so it is as sure as the calculated order and structure."}, "notes": ["These values belong to the calculated collinear order, which may well not be the real one, and another order would have others.", "The values leave out spin–orbit coupling.", "The remaining notes are on the crystal's structure and ground state.", "In our tests on five chlorides and bromides, the gap in r²SCAN with a U was up to 1.5 eV too narrow.", "r²SCAN+U+rVV10 can choose the wrong magnetic order, or give one to a crystal that really has none.", "Where Cu is beyond divalent, the gap and the moments can be false: r²SCAN with a U gave both to LaCuO₃, whose films are paramagnetic metals (Wang et al., arXiv:2504.07369, 2025)."], "caution": "The crystal's structure or ground state is in some doubt; see the notes after the results.", "structure": {"cell": {"a": 5.233, "b": 6.029, "c": 9.342, "alpha": 92.8, "beta": 91.77, "gamma": 106.66}, "sites": [["K", "1a", 0, 0, 0], ["Cu", "1a", 0.7701, 0.5227, 0.2967], ["Au", "1a", 0.43, 0.576, 0.6165], ["Br", "1a", 0.2095, 0.719, 0.2321], ["Br", "1a", 0.4193, 0.2636, 0.4328], ["Br", "1a", 0.4603, 0.8984, 0.7908], ["Br", "1a", 0.6243, 0.3391, 0.0682], ["Br", "1a", 0.8291, 0.8006, 0.4993], ["Br", "1a", 1.028, 0.3467, 0.7225]], "relaxed_in": "r²SCAN+U+rVV10 (U = 3 eV on Cu)", "starting_structure": "a calculated one from the Alexandria database"}, "values": {"is_altermagnet": false, "largest_spin_moment_within_a_sphere_μB": 0.47}, "ground_state": {"method": "r²SCAN+U+rVV10", "program": "dft", "energy_above_hull_meV_per_atom": 73, "magnetic_order": "antiferromagnetic", "kind_of_order_is_decided_in_this_method": false}, "notes_on_the_results": {"notes": ["In the calculated order, spins are opposed in all of the Cu–Cu pairs at 5.23 Å and in all at 6.03 Å. The real crystal's pattern can be another.", "It isn't an altermagnet, since a translation takes one spin's atoms to the other's, which makes the two spins' bands the same at every k-point. None of the orders that were searched is one.", "The remaining notes are on the crystal's structure and ground state.", "The crystal's relaxation moved far from the starting structure.", "Started from a learned potential's guess instead, DFT relaxes the crystal into another form, with space group P1 and 30.35 Å³ per atom, which is 21 meV per atom lower, and which the energy above the hull doesn't count.", "The magnetic order is undecided, since the lowest states are too close to rank with confidence.", "The gap depends on the order: in r²SCAN+U+rVV10 and on the same k-points, another state, with a net moment of 1.0 μB per formula unit, has a gap that is 0.10 eV narrower."]}}